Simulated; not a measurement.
{"formula": "MoOCl2", "space_group": "C2/m", "property": "relaxed structure and ground state", "method": {"name": "PBEsol", "program": "dft", "in_general": "The crystal is relaxed with density functional theory in a plane-wave PAW code, using PBEsol, a GGA functional, with spin. DFT starts from a learned potential's guess (PET-MAD or PET-OMat) where that lies near the starting structure, and from the starting structure too where the guess goes far. A few collinear magnetic orders are tried wherever a moment survives, and the relaxation keeps the starting symmetry unless such an order lowers it. All this is at 0 K, for perfectly ordered crystals, without zero-point energy, spin–orbit coupling, a Hubbard U or long-range dispersion forces."}, "structure": {"cell": {"a": 13.692, "b": 3.753, "c": 6.463, "beta": 105.12}, "sites": [["Mo", "4i", 0, 0, 0.2123], ["O", "4i", 0.5, 0, 0.2181], ["Cl", "4i", 0.1222, 0, 0.5675], ["Cl", "4i", 0.1462, 0, 0.0809]], "relaxed_in": "PBEsol", "starting_structure": "a calculated one from the Open Quantum Materials Database", "before_relaxation": {"space_group": "C2/m", "cell": {"a": 13.663, "b": 3.795, "c": 6.541, "beta": 105.26}, "sites": [["Mo", "4i", 0, 0, 0.2125], ["O", "4i", 0.4999, 0, 0.2186], ["Cl", "4i", 0.1245, 0, 0.5682], ["Cl", "4i", 0.1484, 0, 0.0819]]}}, "values": {"volume_Å3_per_atom": 20.04, "density_g_per_cm3": 3.79, "formation_energy_eV_per_atom": -1.419, "band_gap_eV": 0.0, "magnetic_order": "none"}, "notes_on_the_results": {"notes": ["Relaxed MoOCl₂: space group C2/m, 8 atoms in the primitive cell, 20.04 Å³ per atom, 3.79 g/cm³", "Neighbours: Mo has 2 O at 1.88 Å (178° apart), 4 Cl (2 at 2.37 and 2 at 2.46 Å) and 1 Mo at 2.74 Å [MoO₂Cl₄ octahedron, angles 82 to 109°]. O has 2 Mo at 1.88 Å (178° apart). Cl1 has 2 Mo at 2.46 Å (98° apart). Cl2 has 2 Mo at 2.37 Å (71° apart).", "The strongest bonds, judged by their lengths, form layers, and the shortest contact between those is Cl–Cl at 3.77 Å.", "Formation energy: −1.419 eV per atom, from bcc Mo (space group Im-3m), O₂ molecules and Cl₂ molecules.", "Magnetism: no moments. No lower state came from starting with parallel or opposed spins. The first, coarse run had moments, which died in the relaxation.", "Band gap (PBEsol): none, so it is a metal. The density of states at the Fermi level, averaged over about 0.1 eV, is 0.42 per eV per atom."]}, "run_times": {"this_calculation": ["The learned potential PET-MAD, first guess at the structure, which DFT may not use (8 atoms): 11 s on 4 vCPUs (AMD EPYC).", "PBEsol single point, 8 runs: from 5 s (8 atoms, 135 k-points, light settings) to 66 s (8 atoms, 135 k-points, spin-polarised, light settings) on 4 vCPUs (Intel Xeon), summing to 2.5 min.", "PBEsol single point, 4 runs (spin-polarised, light settings): from 6 s to 16 s (both of those: 16 atoms, 64 k-points) on 16 vCPUs, summing to 53 s.", "PBEsol relaxation, 3 runs (8 atoms): from 15 s (600 k-points, 5 steps) to 92 s (240 k-points, spin-polarised, 20 steps) on 16 vCPUs (AMD EPYC), summing to 2.5 min.", "PBEsol single point with band energies (8 atoms, 288 k-points, bands at 372 k-points): 28 s on 16 vCPUs (Intel Xeon).", "Together these used 72 vCPU-minutes."]}}